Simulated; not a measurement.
{"formula": "PbSiF6", "space_group": "R-3m", "property": "Bader charges", "method": {"name": "r²SCAN, with Bader's analysis of the density", "program": "our DFT code", "known_error": "In our tests on over 100 crystals, our DFT code's and VASP's mean charges of an element differed by 0.01 e in the median, and by about 0.3 e at most, in perchlorates, where our DFT code's match a calculation with all the electrons."}, "notes": ["A Bader charge is not an oxidation state: in a salt it's usually smaller, and in an alloy it also counts how the atoms share the space.", "Our own script averages the atoms' charges, and gives any maximum of the density on a bond between two like atoms of a non-metal or metalloid to those atoms.", "The values leave out spin–orbit coupling.", "The remaining notes are on the crystal's structure and ground state.", "Without spin–orbit coupling, the gap in r²SCAN of a halide of Tl or Pb is typically about 10% too narrow.", "With spin–orbit coupling a gap in r²SCAN is usually too narrow, so it needn't be nearer the real one than the gap without."], "values": {"mean_charges_e": {"Pb": 1.72, "Si": 3.41, "F": -0.86}, "mean_basin_volumes_Å3": {"Pb": 19.4, "Si": 2.3, "F": 12.5}}, "structure": {"cell": {"a": 7.047, "c": 6.727}, "sites": [["Pb", "3a", 0, 0, 0], ["Si", "3b", 0, 0, 0.5], ["F", "18h", 0.1119, 0.8881, 0.649]], "relaxed_in": "r²SCAN", "starting_structure": "a calculated one, made by putting other elements into a structure from the Materials Project or the Crystallography Open Database and relaxing it with the learned potential PET-OMat"}, "ground_state": {"method": "r²SCAN", "program": "our DFT code", "energy_above_hull_meV_per_atom": 0, "magnetic_order": "none"}, "run_times": {"this_property": ["Our DFT code, r²SCAN single point with Bader charges (8 atoms, 432 k-points): 7 s on 4 vCPUs (AMD EPYC)."]}}